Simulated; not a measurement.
{"formula": "EuGe2", "space_group": "Cmmm", "property": "surface energy and work function", "of": {"face": "(0 0 1)", "termination": "half a plane of Eu, with 2 Ge at 2.15 Å beneath it as cut"}, "method": {"name": "r²SCAN on a slab", "program": "dft"}, "notes": ["The cut leaves half of one plane on each side, and a face that ends in a whole plane can have very different values.", "The cut breaks 36.4 Eu–Ge (3.19 to 3.37 Å) bonds per nm², for the two new faces together.", "The slab is bare and stoichiometric. A learned potential (PET-OMat) chose its cut and starting positions, from which r²SCAN relaxed it.", "The remaining notes are on the crystal's structure and ground state.", "r²SCAN puts Eu's filled 4f levels too high, which narrows the gap of a compound of divalent Eu or closes it, and its volume can be 5% too small.", "r²SCAN can choose the wrong magnetic order in a metal."], "caution": "Some of these results are doubtful; see the notes after them.", "structure": {"cell": {"a": 4.565, "b": 7.216, "c": 4.297}, "sites": [["Eu", "2a", 0, 0, 0], ["Ge", "4j", 0, 0.3275, 0.5]], "relaxed_in": "r²SCAN", "starting_structure": "a calculated one from the Materials Project", "slab": {"atoms": 36, "thickness_A": 12.9, "surface_cell": {"a": 4.56, "b": 14.43, "gamma": 90.0}}}, "values": {"surface_energy_J_per_m2": null, "work_function_eV": null}, "ground_state": {"method": "r²SCAN", "program": "dft", "energy_above_hull_meV_per_atom": 54, "magnetic_order": "antiferromagnetic"}, "notes_on_the_results": {"notes": ["More than 3.5 Å below the face, neighbouring atoms move 0.6 Å against each other as the slab relaxes, so it may no longer be a piece of this crystal. So its figures are unreliable, and none is given as a value.", "The remaining notes are on the crystal's structure and ground state.", "The crystal's relaxation began in space group P-3m1 with 3 atoms in the primitive cell, and didn't keep that symmetry.", "The crystal lies 54 meV per atom above another structure of this formula, one from the Materials Project in space group P-3m1."], "on_the_method": {"known_error": "None applies, since it gives no value."}}, "run_times": {"this_property": ["The learned potential PET-OMat, first guess at the structure, which DFT may not use (6 atoms): 14 s on 4 vCPUs (AMD EPYC).", "The learned potential PET-OMat, screening and relaxations of candidate slabs, 3 runs (at most 96 atoms): from 25 s (1 face) to 2.3 min (13 faces) on 16 vCPUs (AMD EPYC), summing to 3.6 min.", "r²SCAN relaxation in a fixed cell, 5 runs (spin-polarised, cell with vacuum): from 32 s (18 atoms, 45 k-points, 5 steps) to 4.4 min (18 atoms, 45 k-points, 6 steps) on 16 vCPUs, summing to 10 min.", "r²SCAN single point, 9 runs (spin-polarised): from 12 s (6 atoms, 1,536 k-points) to 3.3 min (36 atoms, 48 k-points, cell with vacuum) on 16 vCPUs, summing to 8.8 min.", "Together these used 6.0 vCPU-hours.", "These runs were for 5 cuts of its faces together."]}}